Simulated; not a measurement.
{"formula": "CaAu2Ga", "space_group": "R-3m", "property": "orbital make-up of the electronic states", "method": {"name": "r²SCAN, with Löwdin's projections of the states", "program": "our DFT code", "known_error": "In our tests on 61 crystals, our DFT code and VASP agreed within 0.05 eV on a centre and 1 point on a share nine times in ten, but another choice of orbitals often changes a share by 10 to 60% of itself, and typically moves a centre by 0.1 eV, or by 0.3 for an early metal's d and 0.7 for a metal's p."}, "notes": ["Our DFT code projects the states on free atoms' orbitals, made orthogonal by Löwdin's method, and our own script averages over energy, so counts and shares are approximate.", "A shell's centre is the mean energy of the middle 80% of its filled states, over all its element's atoms, and its marks are the means around their 10% and 90% points. Its count includes its share of the bonds, so a formally empty shell has one too.", "Energies are from the Fermi level, and states are counted down to −12 eV, or −17 for Ga 4s and Ga 4p. A shell may have gaps between its marks, so its centre is a mean and needn't be a level. Weight in a distant band can pull a mark far out, and the centre too.", "Densities of states are of both spins, and are converged to about 5%, except beside narrow peaks and in dips. Those at the Fermi level are averaged over about 0.1 eV, so beside a steep edge they take in its tail.", "The rest of the states lies in shells that aren't named, such as most elements' outer s, or in no orbital, as between the atoms. Most metals' empty p shells aren't projected on, so their neighbours' counts and shares take in part of that weight.", "The empty d shell of Ca is projected on for the shares, and not for the counts.", "The d shell of Ca is wide enough to take in part of the neighbours' states, so its weight at the Fermi level can be too high.", "These states are calculated without spin–orbit coupling, which would split Au 5d."], "caution": "The crystal's structure or ground state is in some doubt; see the notes after the results.", "values": {"filled_shells": {"Au 5d": {"electrons_per_atom": 9.7, "centre_eV": -4.91, "lower_mark_eV": -6.2, "upper_mark_eV": -3.7}, "Ga 4s": {"electrons_per_atom": 1.5, "centre_eV": -6.56, "lower_mark_eV": -9.1, "upper_mark_eV": -1.4}, "Ga 4p": {"electrons_per_atom": 2.7, "centre_eV": -3.24, "lower_mark_eV": -6.7, "upper_mark_eV": -0.3}}, "states_at_the_fermi_level_per_eV_per_atom": 0.39, "mean_states_per_eV_per_atom_in_ranges_from_the_fermi_level": {"−1.5 to 0 eV": 0.35, "−0.3 to 0 eV": 0.4, "0 to 0.3 eV": 0.39, "0 to 1.5 eV": 0.4}, "shares_at_the_fermi_level_percent": {"Ga 4p": 42, "Ca 3d": 17, "Au 5d": 10, "Ga 4s": 5, "the rest": 26}, "states_at_the_fermi_level_per_eV_per_atom_of_its_element": {"Ca 3d": 0.26, "Au 5d": 0.077, "Ga 4s": 0.071, "Ga 4p": 0.66}}, "structure": {"cell": {"a": 4.491, "c": 14.75}, "sites": [["Ca", "3a", 0, 0, 0], ["Au", "6c", 0, 0, 0.2115], ["Ga", "3b", 0, 0, 0.5]], "relaxed_in": "r²SCAN", "starting_structure": "a calculated one from the Alexandria database"}, "ground_state": {"method": "r²SCAN", "program": "our DFT code", "energy_above_hull_meV_per_atom": 91, "magnetic_order": "none"}, "notes_on_the_results": {"notes": ["Within 1.5 eV of the Fermi level the density of states, per eV and atom and averaged over about 0.1 eV, is highest (0.46) at +0.90 eV. Within 1.5 eV of the Fermi level it is lowest (0.29) at −0.95 eV.", "The remaining notes are on the crystal's structure and ground state.", "The crystal lies 91 meV per atom above another structure of this formula, one from OQMD in space group Pnma."]}, "run_times": {"this_property": ["Our DFT code, r²SCAN single point with density of states, 2 runs (4 atoms, 10×10×10 k-mesh, 18×18×18 k-mesh for the density of states): 15 to 26 s each on 16 vCPUs (Intel Xeon).", "Of these, the runs added for the analysis of the shells (methods run: r²SCAN) used 4.0 vCPU-minutes.", "Of these, the runs added for the analysis of the Fermi level (methods run: r²SCAN) used 6.9 vCPU-minutes.", "A calculation may also rest on runs that weren't added for it."]}}